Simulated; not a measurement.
{"formula": "CsLi2SbS4", "space_group": "I-42m", "property": "refractive index and optical absorption", "method": {"name": "r²SCAN+rVV10 by independent particles, moved to HSE06's gap, without excitons, local fields, phonons or spin–orbit coupling", "program": "dft", "known_error": "In our tests on 54 crystals with direct gaps over 1.2 eV, it missed the refractive index measured below the gap by 3% on average, while Abbe numbers were about a quarter too high, and absorption near the edge was often only half the measured."}, "notes": ["If p, d or f levels of Sb form a band edge, spin–orbit coupling mixes them, which can brighten a weak or forbidden transition, though not one that parity forbids, and can shrink the spread between polarisations.", "The onsets share the error of HSE06's gap. In our tests on 150 semiconductors to which it gave 1 to 4 eV, HSE06 missed the measured gap by 0.3 eV on average, and was up to about 1 eV too narrow in ionic ones.", "Coordinates of k are in the reciprocal axes of the conventional cell.", "The remaining notes are on the crystal's structure and ground state.", "The gap in r²SCAN+rVV10 is typically 20 to 30% too narrow, by our tests."], "values": {"refractive_index_at_long_wavelengths": 2.07, "electronic_permittivity": 4.3, "refractive_index_at_589_nm": 2.16, "refractive_index_at_589_nm_by_polarisation": {"across c": 2.16, "along c": 2.15}, "birefringence_at_long_wavelengths": 0.008, "birefringence_at_589_nm": 0.011, "abbe_number": 16, "onset_of_direct_absorption_at_1_per_μm_eV": 3.66, "onset_above_band_gap_eV": 0.38, "onset_of_direct_absorption_at_10_per_μm_eV": 3.8, "direct_absorption_at_589_nm_per_μm": 0, "efficiency_of_an_ideal_solar_cell_0.5_μm_thick_by_direct_absorption_percent": 0.7}, "structure": {"cell": {"a": 6.896, "c": 8.846}, "sites": [["Cs", "2a", 0, 0, 0], ["Li", "4d", 0, 0.5, 0.25], ["Sb", "2b", 0, 0, 0.5], ["S", "8i", 0.1929, 0.1929, 0.3419]], "relaxed_in": "r²SCAN+rVV10", "starting_structure": "a calculated one from the Alexandria database"}, "ground_state": {"method": "r²SCAN+rVV10", "program": "dft", "energy_above_hull_meV_per_atom": 50, "magnetic_order": "none"}, "notes_on_the_results": {"notes": ["Every transition is moved up by 0.78 eV, which makes the least direct gap 3.37 eV, as in HSE06. The band gap in HSE06 is 3.28 eV, and without phonons nothing is absorbed between the two.", "The transition across r²SCAN+rVV10's least direct gap, at the zone-boundary point k = (0, 0, 1), is forbidden or nearly so: its Kane energy 2|p|²/m is under 0.01 eV. The first transition at that point whose mean Kane energy is 1 eV or more lies 1.78 eV higher.", "Some polarisation reaches 1 per μm at 3.65 eV, and at 3.76 eV all of them do, a spread of 0.10 eV. By axis, it is first reached at 3.65 eV across c and 3.76 eV along c.", "Up to 10 eV, the mean ε₂, smoothed by 0.1 eV, has peaks of 4.2 at 4.4 eV, 11 at 6.7 eV and 5.6 at 8.5 eV.", "Spin–orbit coupling, which is left out, narrows the band gap by 0.06 eV, but hardly changes the least direct one."]}, "run_times": {"this_property": ["HSE06 single point with band energies (8 atoms, 75 k-points, bands at 4 k-points): 21 s on 16 vCPUs (Intel Xeon).", "r²SCAN+rVV10 single point with independent-particle optics (8 atoms, 72 k-points, 36-point k-mesh for the optics, 66 bands, k·p interpolation between the k-points): 23 s on 4 vCPUs (AMD EPYC).", "r²SCAN+rVV10 single point with independent-particle optics (8 atoms, 72 k-points, 1 k-point for the optics, 17 empty bands): 17 s on 4 vCPUs (Intel Xeon).", "Together these used 8.3 vCPU-minutes."]}}